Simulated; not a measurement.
{"material": "amorphous Ge₃₆Si₃₁Te₃₃", "family": "selector and phase-change alloys", "design": {"base": "Te", "second": "Ge", "second_percent": 36, "third": "Si", "third_percent": 31, "fourth": null, "fourth_percent": 0}, "nominal_atomic_percent": {"Ge": 36.0, "Si": 31.0, "Te": 33.0}, "method": "A learned potential (a NEP) cooled 6 melts of about 100 atoms (starting temperature 1200 K) at 0.7 K/ps, under 0.3 GPa, and another, PET-MAD, annealed them. r²SCAN+rVV10 then relaxed each glass's atoms and volume at 0 K. The melts were cooled under a load, which was chosen to bring six trial glasses near their measured densities. So fast a quench leaves more disorder than a real glass has, and the composition may really crystallise or unmix. The cells were relaxed in r²SCAN+rVV10 at one k-point, without spin, first by VASP and then more tightly by our DFT code, which moved a cell's atoms by up to 0.98 Å. The density, the neighbours, the spectrum and HSE06's levels are our DFT code's, of the cells as it left them. The moduli, the formation energy and any dielectric constant are VASP's, of the cells as VASP had left them. A cell counts as relaxed if no force is over 0.15 eV/Å. A learned potential proposes how the ions follow a strain or a field, and directions in which it slides are pinned. That can leave one cell's modulus a fifth too high. The moduli are Voigt's averages, an upper bound. Neighbours are counted within 0.4 Å of the sum of their covalent radii but not across four-membered rings, and their means are over the atoms. The mean bond length averages each kind of bond's median. The formation energy is from the elements' crystals and molecules, whose runs had their own cutoff and k-meshes, with no correction. The electrons' responses are plain r²SCAN's. The spectrum is our DFT code's, of independent electrons on a 2×2×2 mesh, with the empty bands raised by HSE06's shift. Tauc's line is fitted where α is 100,000 to 400,000 per cm. The index is at 1550 nm, from that spectrum alone. The index leaves out the defects' absorption, below the Tauc gap or under 0.25 eV in r²SCAN. A nearly gapless cell's index can be a fifth from the others'. The gap between a cell's HSE06 levels is left out where its gap at Γ in r²SCAN+rVV10 is under 0.25 eV, as such a cell may have a lower state with spin. In plain r²SCAN the mean gap of the cells whose HSE06 gaps are given is 0.47 eV at Γ, but 0.19 eV on the spectrum's mesh, so a gap at Γ can overstate a cell's band gap.", "check_against_measurements": {"summary": "Against measurements on chalcogenide films and glasses, this method's mean error, and its root-mean-square error in a change, were: density 3% low and 4% (32 cases, and 1 with no value); Young's modulus 14% low and 20% (32 cases); index 7% high and 11% (18 cases); dielectric constant κ 4% high and 24% (8 cases, and 2 with no value); Tauc gap 22% low and 29% (27 cases). Over amorphous materials of all sorts, they were 1% high and 2% for 50 bond lengths, and 1% high and 13% for 53 coordination numbers. Between like materials the Tauc gap did no better than predicting no change. There were too few cases to judge dielectric constant κ. No formation energy or thermal conductivity was compared. The check didn't have our DFT code's relaxation, spectra and levels, so the errors with those are untested.", "properties": {"density": {"bar": "met", "least_change_taken_as_resolved": "10%"}, "Young's modulus": {"bar": "missed, with an error in a change of 20%, against a bar of 13% and 44% for predicting no change", "least_change_taken_as_resolved": "22%"}, "refractive index": {"bar": "missed, with an error in a change of 11%, against a bar of 3.5% and 22% for predicting no change", "least_change_taken_as_resolved": "13%"}, "mean bond length": {"bar": "missed, with an error in a change of 2.7% among films, against a bar of 2% and 22% for predicting no change", "least_change_taken_as_resolved": "4%"}, "mean coordination number": {"bar": "missed, with an error in a change of 13% (15% among films), against a bar of 10% and 69% for predicting no change", "least_change_taken_as_resolved": "17%"}}, "failed": {"Tauc gap, between like materials": "an error in a change of 29%, against a bar of 9% and 24% for predicting no change"}}, "density_g_per_cm3": {"mean": 4.703, "standard_error": 0.028, "cells": 6}, "youngs_modulus_gpa": null, "refractive_index": null, "tauc_gap_ev": {"mean": 0.579, "standard_error": 0.03, "cells": 6}, "mean_coordination": {"mean": 3.343, "standard_error": 0.006, "cells": 6}, "mean_bond_length_angstrom": {"mean": 2.513, "standard_error": 0.005, "cells": 6}, "formation_energy_ev_per_atom": {"mean": 0.115, "standard_error": 0.003, "cells": 6}, "reuss_lower_bound_on_youngs_modulus_gpa": null, "neighbours": {"Ge": {"Ge": {"number": 1.278, "median_distance_angstrom": 2.491}, "Si": {"number": 1.218, "median_distance_angstrom": 2.412}, "Te": {"number": 1.273, "median_distance_angstrom": 2.68}}, "Si": {"Ge": {"number": 1.414, "median_distance_angstrom": 2.412}, "Si": {"number": 1.677, "median_distance_angstrom": 2.357}, "Te": {"number": 0.898, "median_distance_angstrom": 2.55}}, "Te": {"Ge": {"number": 1.389, "median_distance_angstrom": 2.68}, "Si": {"number": 0.843, "median_distance_angstrom": 2.55}, "Te": {"number": 0.04, "median_distance_angstrom": 2.903}}}, "spectrum": {"note": "Near and below the gap it includes the defect states that so fast a quench leaves. There one cell's transition can dominate, and so coarse a mesh can exaggerate it. Points that those lowest transitions dominate are left out.", "photon_energy_ev": [0.1, 1.1, 1.6, 2.1, 2.6, 3.1, 3.6], "epsilon_2": [0.0, 6.139, 8.755, 11.079, 13.298, 15.238, 16.724]}, "each_cells_hse06_gap_between_levels_at_gamma_ev": [0.564, 0.609, 0.951, 0.525, 0.784, null], "hse06_shift_of_the_spectrum_ev": 0.284, "each_cells_refractive_index": [3.885, null, 4.134, 4.477, 4.364, 4.327], "notes_on_the_results": {"why_null": "Values of refractive_index and each_cells_refractive_index that aren't known to be sound are left out. Values of youngs_modulus_gpa and reuss_lower_bound_on_youngs_modulus_gpa that aren't known to be sound are left out.", "remarks": ["Cell 1 gave no response to a field. As VASP had left it, its gap in r²SCAN is under 0.25 eV, which is too narrow for a finite field.", "Cell 2 gave no response to a field. As VASP had left it, its gap in r²SCAN is under 0.25 eV on the spectrum's finer mesh, which is too narrow for a finite field, and its response is left out.", "Cell 4 gave no response to a field. As VASP had left it, its gap in r²SCAN is under 0.25 eV, which is too narrow for a finite field.", "HSE06's highest filled and lowest empty levels at Γ may be a defect's.", "HSE06's shift is how much further apart it puts the six levels on each side of the gap, on average, than r²SCAN does.", "Tauc's line is fitted to the cells' mean r²SCAN spectrum of independent electrons, raised by HSE06's shift, where α is 100,000 to 400,000 cm⁻¹.", "The cells that have a spectrum have a mean density of 4.703 g/cm³."]}, "run_times": ["melt and quench on a learned NEP in LAMMPS, and an anneal on PET-MAD-S 1.6, 6 runs (100 atoms): 1,114 to 1,478 s each on 4 vCPUs (AMD EPYC).", "r²SCAN+rVV10 relaxation in our DFT code, 6 runs (100 atoms): 52 to 143 s each on 8 vCPUs (AMD EPYC).", "r²SCAN optical spectrum and HSE06 levels in our DFT code, 6 runs (100 atoms): 100 to 180 s each on 16 vCPUs (AMD EPYC, Intel Xeon)."]}